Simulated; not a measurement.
{"material": "amorphous P₀.₈Si₀.₂O₂.₀₆N₀.₂₃ on GaN", "family": "amorphous insulators on GaN and silicon carbide", "design": {"channel": "GaN", "host": "P", "guest": "Si", "share": 0.2, "nitrogen": 0.1}, "what": "one periodic stack of amorphous P₀.₈Si₀.₂O₂.₀₆N₀.₂₃ and GaN(0001), with two interfaces", "formula": "Ga120H18N129O82P29Si7", "method": "Quenched from the melt with the learned potential PET-MAD, and partly relaxed in r²SCAN with the channel's inner planes held. The barriers use this stack's line-up, HSE06 edges for the channel, and dielectric-dependent PBE0 edges for the vibrating glass. The channel is two mirrored halves, whose backs are capped with hydrogen and face each other across a gap.", "check_against_measurements": {"summary": "Barriers for holes were compared with 18 photoemission values from three groups, mostly of simple oxides on GaN. A change of insulator within one group's values was 0.63 eV off, against 1.03 eV for predicting no change, but among the metal oxides alone it was hardly better than predicting no change. Barriers for electrons failed the same check (1.6 eV off, no better than no change), and oxynitrides, the interface's own dipole and the other properties are unchecked.", "properties": {"barrier for holes": {"bar": "missed, with an error in a change of 0.63 eV, where 0.5 was allowed and predicting no change gives 1.03", "least_change_taken_as_resolved": "0.65 eV"}}, "failed": {"barrier for electrons": "an error in a change of 1.63 eV, against a bar of 0.50 and 1.60 for predicting no change"}}, "known_limit": "Against 12 measured cases on GaN and SiC, ten of this method's conduction edges were within about 0.8 eV, as often high as low. MgO's was about 3 eV too low, and that of an oxide of Al and Ti 1.5 eV too high. So a change in the barrier for electrons between insulators was no better than predicting none.", "caveats": ["By our own rule, a cell is partly crystallised if its cations' strongest Bragg peak is over half a perfect crystal's. Glassy ones have 0.15 to 0.4 of it, and some lie between.", "The hybrid's gaps of these glasses can miss those of real films by about 2 eV either way. Silica's is 9.9 eV against a measured 8.9 (Afanas'ev and Stesmans, 2000), and MgO's barriers on GaN are 2.3 eV for holes and 0.1 for electrons, against a measured 1.2 and 2.8 (Supardan and colleagues, 2019)."], "quench_ps": 13.8, "partly_crystallised": false, "strongest_bragg_peak_of_the_cations": 0.209, "barriers_ev": {"electrons": 3.234, "holes": 2.541}, "r2scan_gap_at_one_k_point_ev": 1.664, "largest_force_left_ev_angstrom": 0.073, "structure_from_learned_potential": {"lattice_angstrom": [[9.567, 5.524, 0.0], [-9.567, 5.524, 0.0], [0.0, 0.0, 48.213]], "sites_fractional": [["Ga", 0.9976, 0.4992, 0.5805], ["Ga", 0.1654, 0.834, 0.5802], ["Ga", 0.9887, 0.0011, 0.5802], ["Ga", 0.1591, 0.3321, 0.5818], ["Ga", 0.3443, 0.6644, 0.5868], ["Ga", 0.3318, 0.1728, 0.5815], ["Ga", 0.4965, 0.5151, 0.5812], ["Ga", 0.6429, 0.8079, 0.5841], ["Ga", 0.4941, 0.9989, 0.5782], ["Ga", 0.6575, 0.3313, 0.5792], ["Ga", 0.8276, 0.6535, 0.5817], ["Ga", 0.8204, 0.1632, 0.5856], ["N", 0.1672, 0.666, 0.5692], ["N", 0.3285, 0.006, 0.5675], ["N", 0.1571, 0.1634, 0.5691], ["N", 0.3192, 0.4929, 0.568], ["N", 0.4945, 0.8325, 0.5677], ["N", 0.4946, 0.3425, 0.5685], ["N", 0.6747, 0.6659, 0.5671], ["N", 0.8156, 0.9905, 0.5724], ["N", 0.6617, 0.1648, 0.5673], ["N", 0.8295, 0.4926, 0.5667], ["N", 0.9937, 0.8322, 0.5711], ["N", 0.989, 0.3252, 0.5699], ["Ga", 0.1684, 0.6661, 0.5289], ["Ga", 0.333, 0.0012, 0.5274], ["Ga", 0.1661, 0.1671, 0.528], ["Ga", 0.3315, 0.5001, 0.5282], ["Ga", 0.4987, 0.8315, 0.5282], ["Ga", 0.4994, 0.3354, 0.5281], ["Ga", 0.6678, 0.6668, 0.5277], ["Ga", 0.8286, 0.9984, 0.5294], ["Ga", 0.667, 0.1664, 0.5276], ["Ga", 0.8332, 0.4992, 0.5272], ["Ga", 0.9987, 0.8324, 0.5284], ["Ga", 0.9981, 0.3318, 0.5288], ["N", 0.0, 0.5, 0.5148], ["N", 0.1667, 0.8333, 0.5148], ["N", 0.0, 0.0, 0.5148], ["N", 0.1667, 0.3333, 0.5148], ["N", 0.3333, 0.6667, 0.5148], ["N", 0.3333, 0.1667, 0.5148], ["N", 0.5, 0.5, 0.5148], ["N", 0.6667, 0.8333, 0.5148], ["N", 0.5, 0.0, 0.5148], ["N", 0.6667, 0.3333, 0.5148], ["N", 0.8333, 0.6667, 0.5148], ["N", 0.8333, 0.1667, 0.5148], ["Ga", 0.0, 0.5, 0.4742], ["Ga", 0.1667, 0.8333, 0.4742], ["Ga", 0.0, 0.0, 0.4742], ["Ga", 0.1667, 0.3333, 0.4742], ["Ga", 0.3333, 0.6667, 0.4742], ["Ga", 0.3333, 0.1667, 0.4742], ["Ga", 0.5, 0.5, 0.4742], ["Ga", 0.6667, 0.8333, 0.4742], ["Ga", 0.5, 0.0, 0.4742], ["Ga", 0.6667, 0.3333, 0.4742], ["Ga", 0.8333, 0.6667, 0.4742], ["Ga", 0.8333, 0.1667, 0.4742], ["N", 0.1667, 0.6667, 0.4609], ["N", 0.3333, 1.0, 0.4609], ["N", 0.1667, 0.1667, 0.4609], ["N", 0.3333, 0.5, 0.4609], ["N", 0.5, 0.8333, 0.4609], ["N", 0.5, 0.3333, 0.4609], ["N", 0.6667, 0.6667, 0.4609], ["N", 0.8333, 1.0, 0.4609], ["N", 0.6667, 0.1667, 0.4609], ["N", 0.8333, 0.5, 0.4609], ["N", 0.0, 0.8333, 0.4609], ["N", 1.0, 0.3333, 0.4609], ["Ga", 0.1667, 0.6667, 0.4203], ["Ga", 0.3333, 1.0, 0.4203], ["Ga", 0.1667, 0.1667, 0.4203], ["Ga", 0.3333, 0.5, 0.4203], ["Ga", 0.5, 0.8333, 0.4203], ["Ga", 0.5, 0.3333, 0.4203], ["Ga", 0.6667, 0.6667, 0.4203], ["Ga", 0.8333, 1.0, 0.4203], ["Ga", 0.6667, 0.1667, 0.4203], ["Ga", 0.8333, 0.5, 0.4203], ["Ga", 0.0, 0.8333, 0.4203], ["Ga", 1.0, 0.3333, 0.4203], ["N", 0.0, 0.5, 0.4071], ["N", 0.1667, 0.8333, 0.4071], ["N", 0.0, 0.0, 0.4071], ["N", 0.1667, 0.3333, 0.4071], ["N", 0.3333, 0.6667, 0.4071], ["N", 0.3333, 0.1667, 0.4071], ["N", 0.5, 0.5, 0.4071], ["N", 0.6667, 0.8333, 0.4071], ["N", 0.5, 0.0, 0.4071], ["N", 0.6667, 0.3333, 0.4071], ["N", 0.8333, 0.6667, 0.4071], ["N", 0.8333, 0.1667, 0.4071], ["Ga", 0.0, 0.5, 0.3665], ["Ga", 0.1667, 0.8333, 0.3665], ["Ga", 0.0, 0.0, 0.3665], ["Ga", 0.1667, 0.3333, 0.3665], ["Ga", 0.3333, 0.6667, 0.3665], ["Ga", 0.3333, 0.1667, 0.3665], ["Ga", 0.5, 0.5, 0.3665], ["Ga", 0.6667, 0.8333, 0.3665], ["Ga", 0.5, 0.0, 0.3665], ["Ga", 0.6667, 0.3333, 0.3665], ["Ga", 0.8333, 0.6667, 0.3665], ["Ga", 0.8333, 0.1667, 0.3665], ["N", 0.1667, 0.6667, 0.3532], ["N", 0.3333, 1.0, 0.3532], ["N", 0.1667, 0.1667, 0.3532], ["N", 0.3333, 0.5, 0.3532], ["N", 0.5, 0.8333, 0.3532], ["N", 0.5, 0.3333, 0.3532], ["N", 0.6667, 0.6667, 0.3532], ["N", 0.8333, 1.0, 0.3532], ["N", 0.6667, 0.1667, 0.3532], ["N", 0.8333, 0.5, 0.3532], ["N", 0.0, 0.8333, 0.3532], ["N", 1.0, 0.3333, 0.3532], ["H", 0.3333, 1.0, 0.332], ["H", 0.1667, 0.1667, 0.332], ["H", 0.3333, 0.5, 0.332], ["H", 0.5, 0.8333, 0.332], ["H", 0.6667, 0.6667, 0.332], ["H", 0.6667, 0.1667, 0.332], ["H", 0.8333, 0.5, 0.332], ["H", 0.0, 0.8333, 0.332], ["H", 1.0, 0.3333, 0.332], ["Ga", 0.0014, 0.4959, 0.0037], ["Ga", 0.186, 0.8321, 0.0005], ["Ga", 0.0032, 0.0026, 0.9989], ["Ga", 0.172, 0.3415, 0.9999], ["Ga", 0.3357, 0.6839, 0.0014], ["Ga", 0.3379, 0.172, 0.9993], ["Ga", 0.5031, 0.506, 0.0003], ["Ga", 0.6798, 0.8397, 0.9996], ["Ga", 0.4845, 0.9807, 0.9986], ["Ga", 0.6733, 0.3333, 0.9986], ["Ga", 0.8432, 0.6651, 0.9994], ["Ga", 0.8338, 0.1599, 0.9994], ["N", 0.1618, 0.6596, 0.0161], ["N", 0.3369, 0.01, 0.014], ["N", 0.1717, 0.173, 0.0119], ["N", 0.3379, 0.5109, 0.0132], ["N", 0.5136, 0.8346, 0.0143], ["N", 0.5068, 0.3383, 0.0116], ["N", 0.6759, 0.6683, 0.0116], ["N", 0.8409, 0.0011, 0.0152], ["N", 0.6604, 0.1584, 0.0102], ["N", 0.8333, 0.4964, 0.0147], ["N", 0.0118, 0.8352, 0.0108], ["N", 0.0003, 0.3282, 0.0133], ["Ga", 0.1662, 0.6661, 0.0554], ["Ga", 0.3342, 0.0017, 0.054], ["Ga", 0.167, 0.1671, 0.0531], ["Ga", 0.3339, 0.5019, 0.0537], ["Ga", 0.5025, 0.834, 0.0541], ["Ga", 0.5013, 0.3337, 0.0531], ["Ga", 0.6682, 0.6676, 0.0531], ["Ga", 0.8341, 0.0001, 0.0543], ["Ga", 0.6654, 0.165, 0.0524], ["Ga", 0.8327, 0.4996, 0.0544], ["Ga", 0.0019, 0.834, 0.0527], ["Ga", 0.9999, 0.3317, 0.0539], ["N", 0.0, 0.5, 0.0671], ["N", 0.1667, 0.8333, 0.0671], ["N", 0.0, 0.0, 0.0671], ["N", 0.1667, 0.3333, 0.0671], ["N", 0.3333, 0.6667, 0.0671], ["N", 0.3333, 0.1667, 0.0671], ["N", 0.5, 0.5, 0.0671], ["N", 0.6667, 0.8333, 0.0671], ["N", 0.5, 0.0, 0.0671], ["N", 0.6667, 0.3333, 0.0671], ["N", 0.8333, 0.6667, 0.0671], ["N", 0.8333, 0.1667, 0.0671], ["Ga", 0.0, 0.5, 0.1077], ["Ga", 0.1667, 0.8333, 0.1077], ["Ga", 0.0, 0.0, 0.1077], ["Ga", 0.1667, 0.3333, 0.1077], ["Ga", 0.3333, 0.6667, 0.1077], ["Ga", 0.3333, 0.1667, 0.1077], ["Ga", 0.5, 0.5, 0.1077], ["Ga", 0.6667, 0.8333, 0.1077], ["Ga", 0.5, 0.0, 0.1077], ["Ga", 0.6667, 0.3333, 0.1077], ["Ga", 0.8333, 0.6667, 0.1077], ["Ga", 0.8333, 0.1667, 0.1077], ["N", 0.1667, 0.6667, 0.121], ["N", 0.3333, 1.0, 0.121], ["N", 0.1667, 0.1667, 0.121], ["N", 0.3333, 0.5, 0.121], ["N", 0.5, 0.8333, 0.121], ["N", 0.5, 0.3333, 0.121], ["N", 0.6667, 0.6667, 0.121], ["N", 0.8333, 1.0, 0.121], ["N", 0.6667, 0.1667, 0.121], ["N", 0.8333, 0.5, 0.121], ["N", 0.0, 0.8333, 0.121], ["N", 1.0, 0.3333, 0.121], ["Ga", 0.1667, 0.6667, 0.1616], ["Ga", 0.3333, 1.0, 0.1616], ["Ga", 0.1667, 0.1667, 0.1616], ["Ga", 0.3333, 0.5, 0.1616], ["Ga", 0.5, 0.8333, 0.1616], ["Ga", 0.5, 0.3333, 0.1616], ["Ga", 0.6667, 0.6667, 0.1616], ["Ga", 0.8333, 1.0, 0.1616], ["Ga", 0.6667, 0.1667, 0.1616], ["Ga", 0.8333, 0.5, 0.1616], ["Ga", 0.0, 0.8333, 0.1616], ["Ga", 1.0, 0.3333, 0.1616], ["N", 0.0, 0.5, 0.1749], ["N", 0.1667, 0.8333, 0.1749], ["N", 0.0, 0.0, 0.1749], ["N", 0.1667, 0.3333, 0.1749], ["N", 0.3333, 0.6667, 0.1749], ["N", 0.3333, 0.1667, 0.1749], ["N", 0.5, 0.5, 0.1749], ["N", 0.6667, 0.8333, 0.1749], ["N", 0.5, 0.0, 0.1749], ["N", 0.6667, 0.3333, 0.1749], ["N", 0.8333, 0.6667, 0.1749], ["N", 0.8333, 0.1667, 0.1749], ["Ga", 0.0, 0.5, 0.2155], ["Ga", 0.1667, 0.8333, 0.2155], ["Ga", 0.0, 0.0, 0.2155], ["Ga", 0.1667, 0.3333, 0.2155], ["Ga", 0.3333, 0.6667, 0.2155], ["Ga", 0.3333, 0.1667, 0.2155], ["Ga", 0.5, 0.5, 0.2155], ["Ga", 0.6667, 0.8333, 0.2155], ["Ga", 0.5, 0.0, 0.2155], ["Ga", 0.6667, 0.3333, 0.2155], ["Ga", 0.8333, 0.6667, 0.2155], ["Ga", 0.8333, 0.1667, 0.2155], ["N", 0.1667, 0.6667, 0.2288], ["N", 0.3333, 1.0, 0.2288], ["N", 0.1667, 0.1667, 0.2288], ["N", 0.3333, 0.5, 0.2288], ["N", 0.5, 0.8333, 0.2288], ["N", 0.5, 0.3333, 0.2288], ["N", 0.6667, 0.6667, 0.2288], ["N", 0.8333, 1.0, 0.2288], ["N", 0.6667, 0.1667, 0.2288], ["N", 0.8333, 0.5, 0.2288], ["N", 0.0, 0.8333, 0.2288], ["N", 1.0, 0.3333, 0.2288], ["H", 0.3333, 1.0, 0.2499], ["H", 0.1667, 0.1667, 0.2499], ["H", 0.3333, 0.5, 0.2499], ["H", 0.5, 0.8333, 0.2499], ["H", 0.6667, 0.6667, 0.2499], ["H", 0.6667, 0.1667, 0.2499], ["H", 0.8333, 0.5, 0.2499], ["H", 0.0, 0.8333, 0.2499], ["H", 1.0, 0.3333, 0.2499], ["O", 0.4738, 0.4962, 0.962], ["N", 0.884, 0.8248, 0.6788], ["O", 0.0196, 0.932, 0.7234], ["N", 0.9592, 0.4138, 0.8756], ["O", 0.9041, 0.764, 0.9166], ["N", 0.8728, 0.8302, 0.7714], ["O", 0.8027, 0.9732, 0.7351], ["P", 0.0818, 0.391, 0.6909], ["O", 0.3294, 0.8249, 0.9781], ["P", 0.6626, 0.3289, 0.7134], ["P", 0.3187, 0.847, 0.6282], ["O", 0.9431, 0.6266, 0.6593], ["O", 0.3141, 0.9109, 0.7519], ["O", 0.7103, 0.8284, 0.6435], ["O", 0.8996, 0.5013, 0.9201], ["N", 0.415, 0.0144, 0.7047], ["N", 0.8133, 0.678, 0.7252], ["P", 0.5272, 0.4694, 0.6847], ["P", 0.1225, 0.6591, 0.7085], ["O", 0.5008, 0.253, 0.9172], ["P", 0.8401, 0.0045, 0.949], ["O", 0.456, 0.9594, 0.6156], ["P", 0.3663, 0.2073, 0.9302], ["Si", 0.7081, 0.358, 0.8292], ["P", 0.727, 0.7719, 0.6697], ["O", 0.5031, 0.6546, 0.6053], ["O", 0.0179, 0.2662, 0.8407], ["O", 0.0588, 0.5745, 0.735], ["O", 0.763, 0.5178, 0.8399], ["O", 0.9721, 0.0025, 0.9618], ["O", 0.9726, 0.4996, 0.6182], ["P", 0.341, 0.4475, 0.9449], ["N", 0.1673, 0.2021, 0.8099], ["O", 0.1575, 0.5992, 0.9049], ["O", 0.3635, 0.5697, 0.9263], ["P", 0.4289, 0.044, 0.6726], ["O", 0.9664, 0.1259, 0.6224], ["P", 0.8734, 0.5005, 0.9529], ["O", 0.0089, 0.3066, 0.6633], ["O", 0.818, 0.4552, 0.7112], ["O", 0.6443, 0.8012, 0.6948], ["O", 0.5988, 0.3478, 0.7413], ["O", 0.2139, 0.4019, 0.6979], ["O", 0.2345, 0.0788, 0.9143], ["O", 0.2986, 0.1189, 0.8617], ["O", 0.6418, 0.3383, 0.7986], ["O", 0.7051, 0.5617, 0.772], ["Si", 0.9392, 0.9715, 0.7477], ["Si", 0.6457, 0.8452, 0.7267], ["P", 0.3082, 0.0069, 0.7799], ["O", 0.8389, 0.0076, 0.9187], ["O", 0.771, 0.3771, 0.65], ["O", 0.0862, 0.377, 0.7919], ["Si", 0.9131, 0.4221, 0.7326], ["O", 0.1009, 0.55, 0.6855], ["P", 0.1356, 0.3255, 0.8146], ["O", 0.9993, 0.6614, 0.8801], ["O", 0.7866, 0.5715, 0.6174], ["O", 0.645, 0.5998, 0.669], ["O", 0.3388, 0.165, 0.9608], ["O", 0.9291, 0.7633, 0.8206], ["O", 0.5175, 0.8789, 0.733], ["O", 0.8657, 0.6292, 0.9619], ["O", 0.5881, 0.9944, 0.8328], ["P", 0.0061, 0.5373, 0.8953], ["O", 0.2335, 0.4345, 0.8834], ["O", 0.4562, 0.9916, 0.9325], ["P", 0.7819, 0.6683, 0.8363], ["O", 0.8516, 0.347, 0.8272], ["O", 0.5531, 0.0371, 0.8843], ["O", 0.0647, 0.7576, 0.7026], ["O", 0.707, 0.8737, 0.9624], ["P", 0.3456, 0.4736, 0.8595], ["O", 0.761, 0.1785, 0.622], ["Si", 0.3147, 0.6089, 0.8961], ["O", 0.8339, 0.3913, 0.7619], ["Si", 0.6966, 0.4076, 0.7689], ["O", 0.3326, 0.1093, 0.6673], ["N", 0.3205, 0.1528, 0.7707], ["O", 0.4088, 0.6355, 0.8664], ["O", 0.1934, 0.8603, 0.6185], ["N", 0.1316, 0.9483, 0.7894], ["O", 0.0737, 0.9135, 0.8778], ["P", 0.9329, 0.7913, 0.7062], ["O", 0.3176, 0.2078, 0.6178], ["O", 0.6109, 0.2291, 0.8499], ["O", 0.9667, 0.3308, 0.7144], ["O", 0.0035, 0.5045, 0.965], ["O", 0.8288, 0.7351, 0.8662], ["O", 0.2092, 0.3973, 0.9624], ["P", 0.3913, 0.903, 0.7258], ["O", 0.2952, 0.7017, 0.6234], ["P", 0.2359, 0.0215, 0.8843], ["Si", 0.3141, 0.2251, 0.6498], ["O", 0.9985, 0.6823, 0.7777], ["O", 0.6744, 0.2027, 0.7144], ["O", 0.7877, 0.1626, 0.8638], ["O", 0.6666, 0.6756, 0.8239], ["O", 0.4239, 0.3838, 0.6609], ["O", 0.4411, 0.4191, 0.8586], ["O", 0.1697, 0.3686, 0.6211], ["O", 0.4815, 0.5025, 0.7103], ["P", 0.8762, 0.5311, 0.6362], ["O", 0.5853, 0.3607, 0.69], ["O", 0.3921, 0.9863, 0.8004], ["O", 0.8445, 0.1384, 0.9623], ["O", 0.7378, 0.3677, 0.9607], ["N", 0.5762, 0.1285, 0.66], ["O", 0.6291, 0.7217, 0.749], ["P", 0.911, 0.3031, 0.8525], ["O", 0.2615, 0.4503, 0.8308], ["O", 0.5885, 0.2625, 0.6148], ["O", 0.319, 0.3237, 0.926], ["O", 0.2814, 0.7471, 0.7135], ["O", 0.1573, 0.1977, 0.6581], ["O", 0.2921, 0.9162, 0.8897], ["P", 0.4305, 0.9324, 0.9048], ["P", 0.6704, 0.2288, 0.6362], ["P", 0.9485, 0.7708, 0.8884], ["O", 0.4072, 0.7854, 0.9014], ["P", 0.1743, 0.1216, 0.7843], ["O", 0.3377, 0.8863, 0.6602], ["P", 0.7528, 0.6917, 0.7536], ["P", 0.9868, 0.7977, 0.7896], ["O", 0.0588, 0.1111, 0.7621], ["P", 0.6233, 0.0921, 0.8554], ["P", 0.0728, 0.2452, 0.6395]]}, "structure_after_r2scan": {"lattice_angstrom": [[9.567, 5.524, 0.0], [-9.567, 5.524, 0.0], [0.0, 0.0, 48.213]], "sites_fractional": [["Ga", 0.001, 0.5019, 0.5807], ["Ga", 0.1686, 0.8359, 0.5809], ["Ga", 0.9923, 0.0028, 0.581], ["Ga", 0.1622, 0.3344, 0.5824], ["Ga", 0.3485, 0.6671, 0.5869], ["Ga", 0.3343, 0.1746, 0.5821], ["Ga", 0.4998, 0.5172, 0.5816], ["Ga", 0.6466, 0.8105, 0.5838], ["Ga", 0.4963, 0.0004, 0.5779], ["Ga", 0.6598, 0.3326, 0.5794], ["Ga", 0.8308, 0.6555, 0.5822], ["Ga", 0.8227, 0.1668, 0.5849], ["N", 0.1702, 0.6687, 0.5693], ["N", 0.3305, 0.0079, 0.5676], ["N", 0.1602, 0.1657, 0.5696], ["N", 0.3225, 0.4951, 0.5682], ["N", 0.4974, 0.8341, 0.5675], ["N", 0.4969, 0.3437, 0.5688], ["N", 0.6778, 0.6674, 0.567], ["N", 0.8197, 0.9939, 0.5728], ["N", 0.6632, 0.1664, 0.5672], ["N", 0.8318, 0.4941, 0.567], ["N", 0.9968, 0.834, 0.5714], ["N", 0.9927, 0.3279, 0.57], ["Ga", 0.1688, 0.6668, 0.529], ["Ga", 0.333, 0.0014, 0.5276], ["Ga", 0.1665, 0.1675, 0.5284], ["Ga", 0.3317, 0.5004, 0.5283], ["Ga", 0.4988, 0.8317, 0.528], ["Ga", 0.4995, 0.3356, 0.5283], ["Ga", 0.6682, 0.6668, 0.5276], ["Ga", 0.8293, 0.9987, 0.5294], ["Ga", 0.667, 0.1667, 0.5275], ["Ga", 0.8334, 0.4994, 0.5274], ["Ga", 0.9991, 0.8326, 0.5287], ["Ga", 0.9989, 0.3324, 0.5289], ["N", 0.0, 0.5, 0.5148], ["N", 0.1667, 0.8333, 0.5148], ["N", 0.0, 0.0, 0.5148], ["N", 0.1667, 0.3333, 0.5148], ["N", 0.3333, 0.6667, 0.5148], ["N", 0.3333, 0.1667, 0.5148], ["N", 0.5, 0.5, 0.5148], ["N", 0.6667, 0.8333, 0.5148], ["N", 0.5, 0.0, 0.5148], ["N", 0.6667, 0.3333, 0.5148], ["N", 0.8333, 0.6667, 0.5148], ["N", 0.8333, 0.1667, 0.5148], ["Ga", 0.0, 0.5, 0.4742], ["Ga", 0.1667, 0.8333, 0.4742], ["Ga", 0.0, 0.0, 0.4742], ["Ga", 0.1667, 0.3333, 0.4742], ["Ga", 0.3333, 0.6667, 0.4742], ["Ga", 0.3333, 0.1667, 0.4742], ["Ga", 0.5, 0.5, 0.4742], ["Ga", 0.6667, 0.8333, 0.4742], ["Ga", 0.5, 0.0, 0.4742], ["Ga", 0.6667, 0.3333, 0.4742], ["Ga", 0.8333, 0.6667, 0.4742], ["Ga", 0.8333, 0.1667, 0.4742], ["N", 0.1667, 0.6667, 0.4609], ["N", 0.3333, 1.0, 0.4609], ["N", 0.1667, 0.1667, 0.4609], ["N", 0.3333, 0.5, 0.4609], ["N", 0.5, 0.8333, 0.4609], ["N", 0.5, 0.3333, 0.4609], ["N", 0.6667, 0.6667, 0.4609], ["N", 0.8333, 1.0, 0.4609], ["N", 0.6667, 0.1667, 0.4609], ["N", 0.8333, 0.5, 0.4609], ["N", 0.0, 0.8333, 0.4609], ["N", 1.0, 0.3333, 0.4609], ["Ga", 0.1667, 0.6667, 0.4203], ["Ga", 0.3333, 1.0, 0.4203], ["Ga", 0.1667, 0.1667, 0.4203], ["Ga", 0.3333, 0.5, 0.4203], ["Ga", 0.5, 0.8333, 0.4203], ["Ga", 0.5, 0.3333, 0.4203], ["Ga", 0.6667, 0.6667, 0.4203], ["Ga", 0.8333, 1.0, 0.4203], ["Ga", 0.6667, 0.1667, 0.4203], ["Ga", 0.8333, 0.5, 0.4203], ["Ga", 0.0, 0.8333, 0.4203], ["Ga", 1.0, 0.3333, 0.4203], ["N", 0.0, 0.5, 0.4071], ["N", 0.1667, 0.8333, 0.4071], ["N", 0.0, 0.0, 0.4071], ["N", 0.1667, 0.3333, 0.4071], ["N", 0.3333, 0.6667, 0.4071], ["N", 0.3333, 0.1667, 0.4071], ["N", 0.5, 0.5, 0.4071], ["N", 0.6667, 0.8333, 0.4071], ["N", 0.5, 0.0, 0.4071], ["N", 0.6667, 0.3333, 0.4071], ["N", 0.8333, 0.6667, 0.4071], ["N", 0.8333, 0.1667, 0.4071], ["Ga", 0.0, 0.5, 0.3665], ["Ga", 0.1667, 0.8333, 0.3665], ["Ga", 0.0, 0.0, 0.3665], ["Ga", 0.1667, 0.3333, 0.3665], ["Ga", 0.3333, 0.6667, 0.3665], ["Ga", 0.3333, 0.1667, 0.3665], ["Ga", 0.5, 0.5, 0.3665], ["Ga", 0.6667, 0.8333, 0.3665], ["Ga", 0.5, 0.0, 0.3665], ["Ga", 0.6667, 0.3333, 0.3665], ["Ga", 0.8333, 0.6667, 0.3665], ["Ga", 0.8333, 0.1667, 0.3665], ["N", 0.1667, 0.6667, 0.3532], ["N", 0.3333, 1.0, 0.3532], ["N", 0.1667, 0.1667, 0.3532], ["N", 0.3333, 0.5, 0.3532], ["N", 0.5, 0.8333, 0.3532], ["N", 0.5, 0.3333, 0.3532], ["N", 0.6667, 0.6667, 0.3532], ["N", 0.8333, 1.0, 0.3532], ["N", 0.6667, 0.1667, 0.3532], ["N", 0.8333, 0.5, 0.3532], ["N", 0.0, 0.8333, 0.3532], ["N", 1.0, 0.3333, 0.3532], ["H", 0.3333, 1.0, 0.332], ["H", 0.1667, 0.1667, 0.332], ["H", 0.3333, 0.5, 0.332], ["H", 0.5, 0.8333, 0.332], ["H", 0.6667, 0.6667, 0.332], ["H", 0.6667, 0.1667, 0.332], ["H", 0.8333, 0.5, 0.332], ["H", 0.0, 0.8333, 0.332], ["H", 1.0, 0.3333, 0.332], ["Ga", 0.0006, 0.4965, 0.0039], ["Ga", 0.1836, 0.8301, 0.0002], ["Ga", 0.0016, 0.0016, 0.9989], ["Ga", 0.1703, 0.3406, 0.0004], ["Ga", 0.3334, 0.6821, 0.0014], ["Ga", 0.3355, 0.1702, 0.9994], ["Ga", 0.5015, 0.5045, 0.0009], ["Ga", 0.6771, 0.8386, 0.9999], ["Ga", 0.4821, 0.9789, 0.9972], ["Ga", 0.6727, 0.3321, 0.9986], ["Ga", 0.8404, 0.6645, 0.9995], ["Ga", 0.832, 0.1588, 0.9991], ["N", 0.161, 0.6592, 0.0165], ["N", 0.3358, 0.0081, 0.0137], ["N", 0.17, 0.1719, 0.0121], ["N", 0.3366, 0.5099, 0.0134], ["N", 0.5112, 0.8343, 0.0141], ["N", 0.5054, 0.3363, 0.0115], ["N", 0.674, 0.6676, 0.0119], ["N", 0.8395, 0.0004, 0.0152], ["N", 0.6594, 0.1574, 0.0101], ["N", 0.8321, 0.4963, 0.0147], ["N", 0.01, 0.834, 0.0107], ["N", 0.9985, 0.3277, 0.0132], ["Ga", 0.1662, 0.6662, 0.0556], ["Ga", 0.3343, 0.0015, 0.0538], ["Ga", 0.1666, 0.1669, 0.0531], ["Ga", 0.3336, 0.502, 0.0538], ["Ga", 0.5022, 0.8343, 0.054], ["Ga", 0.5011, 0.3332, 0.0531], ["Ga", 0.6681, 0.6676, 0.0532], ["Ga", 0.834, 0.0002, 0.0542], ["Ga", 0.6649, 0.1644, 0.0522], ["Ga", 0.8325, 0.4996, 0.0544], ["Ga", 0.0018, 0.8338, 0.0526], ["Ga", 0.9995, 0.3316, 0.0538], ["N", 0.0, 0.5, 0.0671], ["N", 0.1667, 0.8333, 0.0671], ["N", 0.0, 0.0, 0.0671], ["N", 0.1667, 0.3333, 0.0671], ["N", 0.3333, 0.6667, 0.0671], ["N", 0.3333, 0.1667, 0.0671], ["N", 0.5, 0.5, 0.0671], ["N", 0.6667, 0.8333, 0.0671], ["N", 0.5, 0.0, 0.0671], ["N", 0.6667, 0.3333, 0.0671], ["N", 0.8333, 0.6667, 0.0671], ["N", 0.8333, 0.1667, 0.0671], ["Ga", 0.0, 0.5, 0.1077], ["Ga", 0.1667, 0.8333, 0.1077], ["Ga", 0.0, 0.0, 0.1077], ["Ga", 0.1667, 0.3333, 0.1077], ["Ga", 0.3333, 0.6667, 0.1077], ["Ga", 0.3333, 0.1667, 0.1077], ["Ga", 0.5, 0.5, 0.1077], ["Ga", 0.6667, 0.8333, 0.1077], ["Ga", 0.5, 0.0, 0.1077], ["Ga", 0.6667, 0.3333, 0.1077], ["Ga", 0.8333, 0.6667, 0.1077], ["Ga", 0.8333, 0.1667, 0.1077], ["N", 0.1667, 0.6667, 0.121], ["N", 0.3333, 1.0, 0.121], ["N", 0.1667, 0.1667, 0.121], ["N", 0.3333, 0.5, 0.121], ["N", 0.5, 0.8333, 0.121], ["N", 0.5, 0.3333, 0.121], ["N", 0.6667, 0.6667, 0.121], ["N", 0.8333, 1.0, 0.121], ["N", 0.6667, 0.1667, 0.121], ["N", 0.8333, 0.5, 0.121], ["N", 0.0, 0.8333, 0.121], ["N", 1.0, 0.3333, 0.121], ["Ga", 0.1667, 0.6667, 0.1616], ["Ga", 0.3333, 1.0, 0.1616], ["Ga", 0.1667, 0.1667, 0.1616], ["Ga", 0.3333, 0.5, 0.1616], ["Ga", 0.5, 0.8333, 0.1616], ["Ga", 0.5, 0.3333, 0.1616], ["Ga", 0.6667, 0.6667, 0.1616], ["Ga", 0.8333, 1.0, 0.1616], ["Ga", 0.6667, 0.1667, 0.1616], ["Ga", 0.8333, 0.5, 0.1616], ["Ga", 0.0, 0.8333, 0.1616], ["Ga", 1.0, 0.3333, 0.1616], ["N", 0.0, 0.5, 0.1749], ["N", 0.1667, 0.8333, 0.1749], ["N", 0.0, 0.0, 0.1749], ["N", 0.1667, 0.3333, 0.1749], ["N", 0.3333, 0.6667, 0.1749], ["N", 0.3333, 0.1667, 0.1749], ["N", 0.5, 0.5, 0.1749], ["N", 0.6667, 0.8333, 0.1749], ["N", 0.5, 0.0, 0.1749], ["N", 0.6667, 0.3333, 0.1749], ["N", 0.8333, 0.6667, 0.1749], ["N", 0.8333, 0.1667, 0.1749], ["Ga", 0.0, 0.5, 0.2155], ["Ga", 0.1667, 0.8333, 0.2155], ["Ga", 0.0, 0.0, 0.2155], ["Ga", 0.1667, 0.3333, 0.2155], ["Ga", 0.3333, 0.6667, 0.2155], ["Ga", 0.3333, 0.1667, 0.2155], ["Ga", 0.5, 0.5, 0.2155], ["Ga", 0.6667, 0.8333, 0.2155], ["Ga", 0.5, 0.0, 0.2155], ["Ga", 0.6667, 0.3333, 0.2155], ["Ga", 0.8333, 0.6667, 0.2155], ["Ga", 0.8333, 0.1667, 0.2155], ["N", 0.1667, 0.6667, 0.2288], ["N", 0.3333, 1.0, 0.2288], ["N", 0.1667, 0.1667, 0.2288], ["N", 0.3333, 0.5, 0.2288], ["N", 0.5, 0.8333, 0.2288], ["N", 0.5, 0.3333, 0.2288], ["N", 0.6667, 0.6667, 0.2288], ["N", 0.8333, 1.0, 0.2288], ["N", 0.6667, 0.1667, 0.2288], ["N", 0.8333, 0.5, 0.2288], ["N", 0.0, 0.8333, 0.2288], ["N", 1.0, 0.3333, 0.2288], ["H", 0.3333, 1.0, 0.2499], ["H", 0.1667, 0.1667, 0.2499], ["H", 0.3333, 0.5, 0.2499], ["H", 0.5, 0.8333, 0.2499], ["H", 0.6667, 0.6667, 0.2499], ["H", 0.6667, 0.1667, 0.2499], ["H", 0.8333, 0.5, 0.2499], ["H", 0.0, 0.8333, 0.2499], ["H", 1.0, 0.3333, 0.2499], ["O", 0.4707, 0.4901, 0.9627], ["N", 0.8986, 0.8341, 0.6818], ["O", 0.0365, 0.94, 0.7264], ["N", 0.9731, 0.4149, 0.8784], ["O", 0.9437, 0.785, 0.9179], ["N", 0.8919, 0.8325, 0.7743], ["O", 0.8166, 0.9755, 0.7389], ["P", 0.1022, 0.4033, 0.6924], ["O", 0.324, 0.8195, 0.9776], ["P", 0.6811, 0.328, 0.7158], ["P", 0.3294, 0.8546, 0.6285], ["O", 0.9591, 0.6357, 0.6601], ["O", 0.3267, 0.9243, 0.752], ["O", 0.7124, 0.8207, 0.6472], ["O", 0.902, 0.5067, 0.9205], ["N", 0.4386, 0.0191, 0.705], ["N", 0.8345, 0.6852, 0.7281], ["P", 0.5441, 0.4674, 0.6877], ["P", 0.1389, 0.6691, 0.71], ["O", 0.496, 0.2531, 0.9196], ["P", 0.8362, 0.0008, 0.9491], ["O", 0.4658, 0.9669, 0.6155], ["P", 0.3582, 0.2094, 0.9307], ["Si", 0.7181, 0.3632, 0.8321], ["P", 0.7385, 0.7723, 0.6734], ["O", 0.5084, 0.6583, 0.6055], ["O", 0.0213, 0.2625, 0.8428], ["O", 0.0757, 0.5869, 0.7367], ["O", 0.7698, 0.5235, 0.842], ["O", 0.9686, 0.0003, 0.9619], ["O", 0.9852, 0.5105, 0.6184], ["P", 0.3395, 0.4491, 0.9458], ["N", 0.1842, 0.2124, 0.8129], ["O", 0.1648, 0.6121, 0.9074], ["O", 0.3676, 0.5769, 0.9285], ["P", 0.4465, 0.05, 0.6731], ["O", 0.9797, 0.1266, 0.6258], ["P", 0.8721, 0.5029, 0.9532], ["O", 0.0271, 0.3155, 0.6653], ["O", 0.8339, 0.458, 0.7137], ["O", 0.6568, 0.8004, 0.6988], ["O", 0.6165, 0.3433, 0.7439], ["O", 0.2376, 0.4208, 0.6987], ["O", 0.2316, 0.0873, 0.9128], ["O", 0.3274, 0.1161, 0.8621], ["O", 0.6568, 0.3395, 0.801], ["O", 0.7247, 0.5634, 0.7741], ["Si", 0.9541, 0.9749, 0.7511], ["Si", 0.6596, 0.8477, 0.7305], ["P", 0.3264, 0.0187, 0.781], ["O", 0.8331, 0.0001, 0.9188], ["O", 0.7854, 0.3871, 0.6506], ["O", 0.0841, 0.3695, 0.7936], ["Si", 0.9339, 0.4311, 0.735], ["O", 0.115, 0.5597, 0.6872], ["P", 0.139, 0.3273, 0.8169], ["O", 0.0061, 0.6611, 0.8798], ["O", 0.8007, 0.5833, 0.6185], ["O", 0.6666, 0.601, 0.6737], ["O", 0.3196, 0.1606, 0.9607], ["O", 0.9455, 0.767, 0.8234], ["O", 0.5314, 0.8833, 0.7361], ["O", 0.8538, 0.626, 0.9616], ["O", 0.5801, 0.9912, 0.8392], ["P", 0.014, 0.5421, 0.8968], ["O", 0.2404, 0.4469, 0.8856], ["O", 0.4709, 0.0001, 0.9378], ["P", 0.7955, 0.6767, 0.8384], ["O", 0.8617, 0.3525, 0.8304], ["O", 0.5647, 0.054, 0.8899], ["O", 0.0826, 0.7684, 0.7041], ["O", 0.7032, 0.8706, 0.9626], ["P", 0.3473, 0.4891, 0.8609], ["O", 0.7773, 0.1919, 0.6216], ["Si", 0.3211, 0.6212, 0.8986], ["O", 0.8556, 0.3995, 0.7644], ["Si", 0.7144, 0.4084, 0.7714], ["O", 0.3488, 0.1143, 0.6683], ["N", 0.3343, 0.1634, 0.7729], ["O", 0.406, 0.6505, 0.8676], ["O", 0.2037, 0.8679, 0.6192], ["N", 0.1511, 0.9563, 0.7925], ["O", 0.0933, 0.9152, 0.8756], ["P", 0.9501, 0.8007, 0.7089], ["O", 0.3299, 0.2131, 0.6188], ["O", 0.6229, 0.2383, 0.8537], ["O", 0.9909, 0.3429, 0.7167], ["O", 0.0054, 0.5149, 0.9654], ["O", 0.8412, 0.7418, 0.8686], ["O", 0.2068, 0.3982, 0.9629], ["P", 0.4083, 0.9103, 0.7273], ["O", 0.3048, 0.7091, 0.6236], ["P", 0.2511, 0.0244, 0.8848], ["Si", 0.3321, 0.2319, 0.651], ["O", 0.0248, 0.6899, 0.7815], ["O", 0.6958, 0.2038, 0.7159], ["O", 0.7942, 0.1647, 0.8666], ["O", 0.6851, 0.6907, 0.8256], ["O", 0.4474, 0.3884, 0.6625], ["O", 0.4455, 0.438, 0.8593], ["O", 0.1774, 0.3713, 0.6216], ["O", 0.4931, 0.4938, 0.7133], ["P", 0.8901, 0.5413, 0.637], ["O", 0.6009, 0.3579, 0.6927], ["O", 0.4207, 0.0026, 0.7995], ["O", 0.8407, 0.1353, 0.962], ["O", 0.7407, 0.366, 0.9608], ["N", 0.593, 0.1366, 0.6602], ["O", 0.6455, 0.7231, 0.7523], ["P", 0.9187, 0.3045, 0.8553], ["O", 0.2575, 0.4599, 0.8327], ["O", 0.6025, 0.2733, 0.6156], ["O", 0.3155, 0.3279, 0.926], ["O", 0.2983, 0.7549, 0.7151], ["O", 0.1792, 0.2121, 0.6599], ["O", 0.3029, 0.9217, 0.8953], ["P", 0.4442, 0.9425, 0.9099], ["P", 0.6858, 0.2393, 0.6366], ["P", 0.9686, 0.7793, 0.8888], ["O", 0.4226, 0.7967, 0.9058], ["P", 0.1894, 0.1296, 0.7874], ["O", 0.3528, 0.893, 0.6605], ["P", 0.771, 0.6952, 0.7563], ["P", 0.0075, 0.803, 0.7926], ["O", 0.071, 0.1146, 0.7657], ["P", 0.6285, 0.0984, 0.8602], ["P", 0.0877, 0.2506, 0.6413]]}, "definitions": "The barrier for holes is the channel's valence edge less the insulator's, and that for electrons is the insulator's conduction edge less the channel's. By our own rule, the glass's valence edge passes over one filled level for every 20 anions, which in oxides usually puts it 0.2 to 0.7 eV under the highest, and with nitrogen can put it further. Its conduction edge passes over up to as many empty levels that are spread over fewer than ten atoms.", "run_times": ["r²SCAN and HSE06 on the channel's crystal (4 atoms): 11 s on 16 vCPUs (Intel Xeon).", "melt, quench and vibrations of the glass with PET-MAD, 6 runs (115 atoms): 2,274 to 3,278 s each on 4 vCPUs (AMD EPYC).", "r²SCAN relaxation of the glass in the DFT code, 4 runs (115 atoms): 435 to 1,840 s each on 16 vCPUs (Intel Xeon).", "levels of the glass in the DFT code, once with HSE06 and twice with dielectric-dependent PBE0, 4 runs (115 atoms): 357 to 500 s each on 16 vCPUs (Intel Xeon).", "r²SCAN relaxation of the glass in the DFT code, with no result, 2 runs: 2,215 to 2,988 s each on 16 vCPUs (Intel Xeon).", "melt and quench of the insulator on the channel with PET-MAD, 10 runs (295 atoms): 1,268 to 2,234 s each on 16 vCPUs (AMD EPYC).", "r²SCAN relaxation of the stack in the DFT code, 10 runs (385 atoms): 686 to 2,005 s each on 16 vCPUs (Intel Xeon)."]}